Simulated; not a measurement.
{"formula": "AgSb", "space_group": "P-1", "property": "plasma frequency and Fermi velocity", "method": {"name": "r²SCAN", "program": "The DFT code and BoltzTraP2 26.3.1", "known_error": "In our tests on 28 metals, its plasma frequencies missed the measured ones by 13% in the median and were mostly too high, most of all in the magnets Fe and FeSn, at 1.7 and 2.6 times the measured."}, "notes": ["BoltzTraP2 interpolated the bands from 1145 irreducible k-points. The sums over the Fermi surface are at 300 K, without spin–orbit coupling. The plasma frequency is Drude's, unscreened. All electrons are taken to have one mean free path λ, which isn't calculated. Correlations that make electrons heavier are left out."], "values": {"plasma_frequency_eV": 5.62, "rms_fermi_velocity_1e5_m_per_s": 9.25, "resistivity_times_mean_free_path_1e-16_ohm_m2": 15.6, "lowest_plasma_frequency_eV": 2.7, "highest_plasma_frequency_eV": 6.91, "resistivity_times_mean_free_path_along_best_axis_1e-16_ohm_m2": 10.8, "resistivity_times_mean_free_path_along_worst_axis_1e-16_ohm_m2": 55.8}, "structure": {"cell": {"a": 4.457, "b": 4.736, "c": 5.103, "alpha": 110.84, "beta": 94.36, "gamma": 103.71}, "sites": [["Ag", "2i", 0.1602, 0.0244, 0.2804], ["Sb", "2i", 0.3018, 0.5661, 0.8054]], "relaxed_in": "r²SCAN", "starting_structure": "a calculated one from the Alexandria database"}, "ground_state": {"method": "r²SCAN", "program": "dft", "energy_above_hull_meV_per_atom": 121, "magnetic_order": "none"}, "notes_on_the_results": {"notes": ["The plasma frequency is 6.91 eV at 10° from [110], 6.30 at 4° from [011] and 2.70 at 14° from [1−11], with a root mean square of 5.62. On their own k-mesh, these sums have 0.34 states per eV and atom at the Fermi level.", "The resistivity times λ is 10.8 × 10⁻¹⁶ Ω m² at 22° from [11−1], 12.3 at 12° from [011] and 55.8 at 12° from [1−11], with a harmonic mean of 15.6."]}, "run_times": {"this_property": ["r²SCAN single point with band energies, 3 runs (4 atoms, 504 k-points): from 8 s (bands at 434 k-points) to 10 s (bands at 320 k-points) on 16 vCPUs, summing to 26 s.", "BoltzTraP2, band interpolation and Boltzmann transport, 2 runs (4 atoms, 3 bands): 9 s (434 irreducible k-points) and 14 s (1,145 irreducible k-points) on 4 vCPUs (AMD EPYC).", "Together these used 8.5 vCPU-minutes."]}}